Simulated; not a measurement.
{"material": "amorphous Al₀.₉B₀.₁O₁.₅ on 4H-SiC", "family": "amorphous insulators on GaN and silicon carbide", "design": {"channel": "4H-SiC", "host": "Al", "guest": "B", "share": 0.1, "nitrogen": 0}, "what": "one cell of amorphous Al₀.₉B₀.₁O₁.₅", "formula": "Al45B5O75", "method": "Quenched from the melt with the learned potential PET-MAD, which also gave the vibrations, and relaxed with its cell in r²SCAN (our DFT code). The gap with vibrations is from one snapshot, so its difference from the gap at rest is noisy. A gap is at Γ. It passes over one filled level for every 20 anions, and up to as many empty ones that are spread over fewer than ten atoms. Our DFT code is version 0.2.0, and VASP is version 6.6.1, in our patched build r10. PET-MAD gives forces in two ways, as the gradient of its energy and by a quicker direct prediction, which needn't agree with it. This cell was quenched with the gradient, and the glasses in the method's own check against measurements with the direct forces. The optical permittivity is from r²SCAN in VASP.", "check_against_measurements": {"summary": "Barriers for holes were compared with 18 photoemission values from three groups, mostly of simple oxides on GaN. A change of insulator within one group's values was 0.63 eV off, against 1.03 eV for predicting no change, but among the metal oxides alone it was hardly better than predicting no change. Barriers for electrons failed the same check (1.6 eV off, no better than no change), and oxynitrides, the interface's own dipole and the other properties are unchecked.", "properties": {"barrier for holes": {"bar": "missed, with an error in a change of 0.63 eV, where 0.5 was allowed and predicting no change gives 1.03", "least_change_taken_as_resolved": "0.65 eV"}}, "failed": {"barrier for electrons": "an error in a change of 1.63 eV, against a bar of 0.50 and 1.60 for predicting no change"}}, "known_limit": "Against 12 measured cases on GaN and SiC, ten of this method's conduction edges were within about 0.8 eV, as often high as low. MgO's was about 3 eV too low, and that of an oxide of Al and Ti 1.5 eV too high. So a change in the barrier for electrons between insulators was no better than predicting none.", "caveats": ["By our own rule, a cell is partly crystallised if its cations' strongest Bragg peak is over half a perfect crystal's. Glassy ones have 0.15 to 0.4 of it, and some lie between.", "The hybrid's gaps of these glasses can miss those of real films by about 2 eV either way. Silica's is 9.9 eV against a measured 8.9 (Afanas'ev and Stesmans, 2000), and MgO's barriers on GaN are 2.3 eV for holes and 0.1 for electrons, against a measured 1.2 and 2.8 (Supardan and colleagues, 2019)."], "quench_ps": 13.8, "partly_crystallised": false, "density_g_cm3": 2.807, "optical_permittivity_zz": 2.602, "gap_ev": {"r2scan": 4.649, "hse06": 5.726, "dielectric_dependent_pbe0": 7.832, "dielectric_dependent_pbe0_with_vibrations": 7.635}, "cations": {"Al": {"anions_around": 4.489, "median_bond_angstrom": 1.815}, "B": {"anions_around": 3.0, "median_bond_angstrom": 1.378}}, "largest_force_left_ev_angstrom": 0.22, "structure_from_learned_potential": {"lattice_angstrom": [[11.386, 0.0, 0.0], [0.0, 11.386, 0.0], [0.0, 0.0, 11.386]], "sites_fractional": [["O", 0.0368, 0.662, 0.0447], ["O", 0.3303, 0.4176, 0.821], ["O", 0.508, 0.5369, 0.3891], ["O", 0.3389, 0.2946, 0.014], ["Al", 0.6583, 0.5988, 0.7823], ["O", 0.5805, 0.6184, 0.626], ["Al", 0.887, 0.4563, 0.7974], ["O", 0.9035, 0.4298, 0.9514], ["Al", 0.6546, 0.4641, 0.0446], ["O", 0.3818, 0.4425, 0.2176], ["O", 0.7862, 0.3273, 0.7967], ["O", 0.1338, 0.8367, 0.9872], ["Al", 0.4008, 0.7604, 0.0118], ["O", 0.3806, 0.9873, 0.0015], ["Al", 0.5262, 0.0682, 0.7139], ["O", 0.1713, 0.9493, 0.789], ["Al", 0.6989, 0.8922, 0.7182], ["Al", 0.305, 0.8644, 0.4965], ["Al", 0.2975, 0.4332, 0.6727], ["Al", 0.5688, 0.956, 0.4642], ["Al", 0.0725, 0.0516, 0.5162], ["B", 0.0006, 0.2744, 0.3973], ["Al", 0.0912, 0.2656, 0.6998], ["Al", 0.3949, 0.439, 0.3806], ["O", 0.6278, 0.017, 0.086], ["Al", 0.0558, 0.7291, 0.8998], ["Al", 0.3966, 0.8351, 0.2717], ["O", 0.711, 0.7577, 0.1513], ["Al", 0.0137, 0.3032, 0.1709], ["O", 0.1506, 0.4566, 0.9869], ["O", 0.045, 0.9915, 0.3688], ["Al", 0.9327, 0.9, 0.3024], ["O", 0.9677, 0.5973, 0.8318], ["O", 0.4856, 0.708, 0.2357], ["B", 0.1791, 0.7043, 0.3539], ["O", 0.2691, 0.785, 0.3598], ["Al", 0.0051, 0.7779, 0.5253], ["Al", 0.8373, 0.2861, 0.9575], ["O", 0.6694, 0.87, 0.3908], ["O", 0.5946, 0.9604, 0.6172], ["O", 0.5455, 0.813, 0.994], ["O", 0.1861, 0.5292, 0.6195], ["Al", 0.1434, 0.7554, 0.1229], ["Al", 0.6576, 0.1781, 0.0761], ["O", 0.5265, 0.196, 0.9807], ["O", 0.4324, 0.305, 0.4372], ["O", 0.7255, 0.3312, 0.0553], ["O", 0.3668, 0.1795, 0.2084], ["O", 0.166, 0.3322, 0.209], ["O", 0.2247, 0.9956, 0.5295], ["O", 0.956, 0.2393, 0.2948], ["Al", 0.6385, 0.6704, 0.2606], ["Al", 0.8658, 0.7036, 0.7284], ["O", 0.3766, 0.08, 0.7169], ["O", 0.3374, 0.8124, 0.8824], ["O", 0.5103, 0.405, 0.9956], ["O", 0.5521, 0.1087, 0.4291], ["O", 0.9816, 0.2342, 0.0376], ["O", 0.6729, 0.5896, 0.9484], ["B", 0.4719, 0.5792, 0.6609], ["O", 0.1595, 0.6355, 0.2528], ["Al", 0.6897, 0.7508, 0.9798], ["Al", 0.6558, 0.3445, 0.7091], ["Al", 0.5534, 0.2501, 0.5073], ["O", 0.7756, 0.1417, 0.9683], ["Al", 0.1509, 0.4237, 0.5102], ["O", 0.4423, 0.9787, 0.225], ["O", 0.5749, 0.4594, 0.7873], ["Al", 0.3008, 0.7334, 0.759], ["O", 0.426, 0.6235, 0.7686], ["O", 0.0249, 0.2037, 0.4899], ["O", 0.5778, 0.2118, 0.6638], ["O", 0.9596, 0.8115, 0.8066], ["O", 0.7031, 0.7522, 0.8121], ["O", 0.0673, 0.8574, 0.2232], ["O", 0.2192, 0.0049, 0.2503], ["B", 0.121, 0.9559, 0.278], ["O", 0.3045, 0.7899, 0.1331], ["Al", 0.1225, 0.4756, 0.2781], ["Al", 0.7342, 0.9144, 0.1338], ["Al", 0.0008, 0.9547, 0.7517], ["Al", 0.532, 0.9709, 0.9728], ["O", 0.4389, 0.8845, 0.4269], ["O", 0.7775, 0.7887, 0.6162], ["O", 0.191, 0.0695, 0.0244], ["Al", 0.4586, 0.5664, 0.1651], ["Al", 0.3111, 0.3137, 0.17], ["O", 0.093, 0.1131, 0.6688], ["Al", 0.3166, 0.0461, 0.1362], ["O", 0.9002, 0.7966, 0.4099], ["O", 0.4165, 0.4934, 0.6015], ["Al", 0.8262, 0.0112, 0.9042], ["O", 0.2411, 0.4678, 0.394], ["O", 0.0116, 0.9203, 0.5918], ["O", 0.1407, 0.2443, 0.8506], ["Al", 0.4993, 0.1217, 0.2759], ["Al", 0.2401, 0.9365, 0.9309], ["O", 0.0127, 0.4054, 0.7114], ["Al", 0.7571, 0.7726, 0.4643], ["O", 0.7844, 0.883, 0.9858], ["O", 0.6136, 0.5386, 0.1721], ["Al", 0.6184, 0.5331, 0.4912], ["O", 0.9794, 0.0451, 0.8848], ["O", 0.4165, 0.6027, 0.0134], ["B", 0.4633, 0.2914, 0.9944], ["O", 0.0364, 0.3966, 0.4102], ["Al", 0.4483, 0.5061, 0.885], ["O", 0.8375, 0.9738, 0.2205], ["O", 0.5941, 0.9907, 0.8313], ["O", 0.168, 0.6682, 0.8002], ["Al", 0.073, 0.5774, 0.7122], ["O", 0.3135, 0.7865, 0.6221], ["O", 0.707, 0.6358, 0.4046], ["Al", 0.2278, 0.3529, 0.9186], ["Al", 0.0151, 0.5099, 0.0274], ["O", 0.9771, 0.6637, 0.6223], ["O", 0.1102, 0.7011, 0.4471], ["O", 0.6473, 0.3852, 0.5495], ["Al", 0.2386, 0.0366, 0.6814], ["O", 0.2133, 0.3164, 0.612], ["O", 0.9972, 0.4602, 0.1764], ["O", 0.8207, 0.9823, 0.7521], ["O", 0.79, 0.5546, 0.7192], ["O", 0.6076, 0.2065, 0.2167], ["Al", 0.0752, 0.1398, 0.9557]]}, "structure_after_r2scan": {"lattice_angstrom": [[11.703, 0.007, -0.218], [0.007, 10.903, -0.263], [-0.218, -0.263, 11.453]], "sites_fractional": [["O", 0.0708, 0.6533, 0.0258], ["O", 0.3222, 0.4249, 0.8253], ["O", 0.4889, 0.5348, 0.3984], ["O", 0.3487, 0.2798, 0.0008], ["Al", 0.6586, 0.6, 0.784], ["O", 0.5731, 0.6092, 0.6254], ["Al", 0.8946, 0.456, 0.7992], ["O", 0.9296, 0.4308, 0.949], ["Al", 0.6482, 0.4744, 0.0523], ["O", 0.3625, 0.4556, 0.2121], ["O", 0.7898, 0.3295, 0.8032], ["O", 0.1278, 0.8536, 0.9685], ["Al", 0.4016, 0.7765, 0.0128], ["O", 0.3796, 0.9984, 0.0093], ["Al", 0.5399, 0.0688, 0.7112], ["O", 0.1887, 0.9965, 0.7945], ["Al", 0.6918, 0.8842, 0.7183], ["Al", 0.294, 0.864, 0.4931], ["Al", 0.2951, 0.4162, 0.6737], ["Al", 0.5689, 0.9486, 0.4588], ["Al", 0.0717, 0.0506, 0.5254], ["B", 0.0015, 0.2786, 0.3936], ["Al", 0.0815, 0.255, 0.7129], ["Al", 0.3919, 0.4197, 0.3685], ["O", 0.633, 0.0265, 0.0957], ["Al", 0.061, 0.7322, 0.8778], ["Al", 0.3908, 0.852, 0.2745], ["O", 0.7022, 0.7655, 0.1502], ["Al", 0.0038, 0.294, 0.1799], ["O", 0.18, 0.4235, 0.0322], ["O", 0.049, 0.9853, 0.3726], ["Al", 0.9392, 0.8892, 0.3004], ["O", 0.9764, 0.6, 0.812], ["O", 0.4795, 0.7241, 0.237], ["B", 0.1868, 0.7048, 0.3676], ["O", 0.2731, 0.7855, 0.3495], ["Al", 0.0082, 0.7697, 0.5193], ["Al", 0.84, 0.2928, 0.9617], ["O", 0.6583, 0.8415, 0.3838], ["O", 0.5983, 0.9514, 0.612], ["O", 0.5398, 0.8286, 0.9923], ["O", 0.1837, 0.5, 0.6062], ["Al", 0.1477, 0.7778, 0.0994], ["Al", 0.6625, 0.1908, 0.0847], ["O", 0.5342, 0.1852, 0.9781], ["O", 0.4582, 0.2816, 0.408], ["O", 0.7352, 0.3479, 0.0602], ["O", 0.3576, 0.2066, 0.204], ["O", 0.1516, 0.3098, 0.2213], ["O", 0.2182, 0.0024, 0.5385], ["O", 0.9402, 0.2367, 0.3007], ["Al", 0.6311, 0.6958, 0.267], ["Al", 0.8762, 0.6947, 0.7116], ["O", 0.397, 0.0881, 0.7062], ["O", 0.3276, 0.8147, 0.8846], ["O", 0.5124, 0.402, 0.992], ["O", 0.5813, 0.1025, 0.4216], ["O", 0.9738, 0.2291, 0.0429], ["O", 0.67, 0.5931, 0.9514], ["B", 0.4733, 0.5591, 0.6617], ["O", 0.153, 0.6161, 0.291], ["Al", 0.6776, 0.7596, 0.9794], ["Al", 0.6647, 0.3475, 0.7092], ["Al", 0.572, 0.2438, 0.5047], ["O", 0.7726, 0.1465, 0.9745], ["Al", 0.1543, 0.3616, 0.5082], ["O", 0.4348, 0.0004, 0.2362], ["O", 0.5738, 0.4586, 0.7866], ["Al", 0.3041, 0.7329, 0.7554], ["O", 0.4219, 0.6211, 0.7612], ["O", 0.0658, 0.2131, 0.4734], ["O", 0.5929, 0.2097, 0.6597], ["O", 0.9605, 0.8169, 0.7875], ["O", 0.682, 0.7581, 0.8129], ["O", 0.0689, 0.8559, 0.2149], ["O", 0.2153, 0.0129, 0.2544], ["B", 0.1215, 0.9594, 0.2793], ["O", 0.2989, 0.801, 0.1271], ["Al", 0.1213, 0.4595, 0.2987], ["Al", 0.7386, 0.9228, 0.1369], ["Al", 0.9664, 0.9748, 0.7335], ["Al", 0.5307, 0.9982, 0.9758], ["O", 0.4293, 0.8938, 0.4344], ["O", 0.7771, 0.7784, 0.6141], ["O", 0.1884, 0.0817, 0.0348], ["Al", 0.4508, 0.5745, 0.1675], ["Al", 0.2802, 0.3301, 0.1463], ["O", 0.019, 0.1184, 0.6644], ["Al", 0.3128, 0.061, 0.1454], ["O", 0.902, 0.781, 0.4022], ["O", 0.4175, 0.4621, 0.6087], ["Al", 0.8224, 0.0114, 0.9072], ["O", 0.2467, 0.4143, 0.403], ["O", 0.0019, 0.916, 0.5846], ["O", 0.129, 0.246, 0.8601], ["Al", 0.4913, 0.16, 0.2856], ["Al", 0.2426, 0.9541, 0.9307], ["O", 0.0094, 0.3991, 0.7065], ["Al", 0.7629, 0.7581, 0.4617], ["O", 0.7851, 0.8839, 0.9898], ["O", 0.6008, 0.5484, 0.1783], ["Al", 0.6109, 0.5292, 0.4851], ["O", 0.97, 0.0451, 0.8838], ["O", 0.4177, 0.6103, 0.0121], ["B", 0.4669, 0.283, 0.9924], ["O", 0.0317, 0.4047, 0.4144], ["Al", 0.4496, 0.5084, 0.8852], ["O", 0.8422, 0.9734, 0.2325], ["O", 0.5947, 0.9936, 0.833], ["O", 0.1679, 0.6708, 0.7732], ["Al", 0.0729, 0.5612, 0.6895], ["O", 0.3196, 0.8328, 0.6427], ["O", 0.7024, 0.6198, 0.4016], ["Al", 0.2376, 0.3424, 0.9163], ["Al", 0.0413, 0.4973, 0.0424], ["O", 0.9738, 0.6448, 0.5987], ["O", 0.1456, 0.74, 0.4747], ["O", 0.6529, 0.3842, 0.5486], ["Al", 0.2813, 0.9976, 0.6834], ["O", 0.2122, 0.2827, 0.6368], ["O", 0.0015, 0.4592, 0.1828], ["O", 0.8076, 0.9851, 0.7525], ["O", 0.7887, 0.5531, 0.7261], ["O", 0.5963, 0.2353, 0.2124], ["Al", 0.0698, 0.1374, 0.959]]}, "run_times": ["r²SCAN and HSE06 on the channel's crystal in our DFT code (8 atoms): 8 s on 16 vCPUs (Intel Xeon).", "melt and quench of the insulator on the channel with PET-MAD, 10 runs (300 atoms): 664 to 3,143 s each on 16 vCPUs (AMD EPYC, Intel Xeon).", "r²SCAN relaxation of the stack in our DFT code, 10 runs (396 atoms): 184 to 612 s each on 16 vCPUs (Intel Xeon).", "melt, quench and vibrations of the glass with PET-MAD, on its energy's gradient, 6 runs (125 atoms): 2,302 to 2,763 s each on 4 vCPUs (Intel Xeon).", "r²SCAN relaxation of the glass in our DFT code, 6 runs (125 atoms): 139 to 656 s each on 16 vCPUs (AMD EPYC).", "levels of the glass in our DFT code, once with HSE06 and twice with dielectric-dependent PBE0, 6 runs (125 atoms): 129 to 188 s each on 16 vCPUs (AMD EPYC)."]}